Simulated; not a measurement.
{"formula": "CsCuPaTe4", "space_group": "P2_1/m", "property": "relaxed structure and formation energy", "method": {"name": "r²SCAN+rVV10", "program": "dft", "known_error": "On compounds of Pa to Cm in our tests, with or without rVV10, it missed over 50 measured formation enthalpies by 0.07 to 0.08 eV per atom and 147 volumes by 2.2% on average. Its competing phases and elements may have used any of our builds. Put on one zero, their energies agreed within 0.13 meV per atom in nine of ten, but about one magnetic run in fifty ended in another state."}, "notes": ["A learned potential took the relaxation's first steps, and DFT finished it. No distortion of lower symmetry was looked for, except any that an order of spins or orbitals brings, so the crystal may be unstable against one.", "The values with spin–orbit coupling rest on a further run, with no atom moved. All the others leave it out. With Pa to Cm we haven't tested the coupling's effect on the formation energy against measurement, and it can differ much between functionals and between programs.", "The hull is built from a list of measured and predicted phases of these elements, in the same method. Most of those were relaxed by a learned potential and then loosely by DFT, which in a few left the potential's cell as it was.", "In our tests the cohesive energies of 22 transition metals missed by 0.4 eV per atom on average, and a compound carries its elements' errors in proportion.", "In our tests the cohesive energies of Th to Cm missed by up to 1 eV per atom.", "The states at the Fermi level are averaged over about 0.1 eV.", "A label such as Te1 counts that element's sites, in the structure's order.", "The formation energy is relative to bcc Cs, fcc Cu, tetragonal Pa and trigonal Te.", "Our list of phases has no other structure of this formula, so none was compared.", "Few compounds of Pa have been made, so a missing competing phase is likelier than usual.", "Protactinium has no stable isotope, so this crystal is radioactive."], "values": {"formation_energy_eV_per_atom": -0.867, "energy_above_hull_meV_per_atom": 11, "cohesive_energy_eV_per_atom": 3.98, "band_gap_eV": 0.0, "states_at_fermi_level_per_eV_per_atom": 0.17, "unenhanced_sommerfeld_coefficient_mJ_per_K2_per_mol_of_atoms": 0.39, "density_g_per_cm3": 6.75, "volume_Å3_per_atom": 32.94, "magnetic_order": "none", "formation_energy_with_spin_orbit_eV_per_atom": -0.878, "band_gap_with_spin_orbit_eV": 0.0, "states_at_fermi_level_with_spin_orbit_per_eV_per_atom": 0.25, "dimensions_of_bonding": 3, "is_polar": false, "nearest_neighbours_Å": {"Cu–Te": 2.52, "Pa–Te": 2.96, "Cs–Te": 3.67}, "neighbours": {"Cs": "8 Te at 3.67 to 3.89 Å [1 more Te at 4.63 Å]", "Cu": "4 Te (1 at 2.52, 1 at 2.53 and 2 at 2.61 Å) and 1 Pa at 3.18 Å [CuTe₄, with angles of 77, 103, 119 and 125°]", "Pa": "8 Te at 2.96 to 3.36 Å and 1 Cu at 3.18 Å", "Te1": "1 Cu at 2.52 Å, 1 Pa at 2.96 Å and 3 Cs (2 at 3.67 and 1 at 3.85 Å)", "Te2": "1 Cu at 2.53 Å, 3 Pa (1 at 3.05 and 2 at 3.36 Å) and 1 Cs at 3.88 Å", "Te3": "1 Cu at 2.61 Å, 1 Te at 3.09 Å, 2 Pa at 3.15 and 3.19 Å and 2 Cs at 3.83 and 3.89 Å"}, "lowest_mixture_of_other_formulas": [{"formula": "CsCuPaTe3", "space_group": "Cmcm", "share_of_atoms": 0.617, "formation_energy_eV_per_atom": -1.005, "structure_is_by_analogy": true}, {"formula": "CsPaTe6", "space_group": "P2_1/c", "share_of_atoms": 0.32, "formation_energy_eV_per_atom": -0.793, "structure_is_by_analogy": true}, {"formula": "Cu7Te4", "space_group": "P-3m1", "share_of_atoms": 0.063, "formation_energy_eV_per_atom": -0.071, "structure_is_from": "OQMD"}], "energy_above_that_mixture_meV_per_atom": 11}, "structure": {"cell": {"a": 7.399, "b": 6.329, "c": 10.371, "beta": 108.27}, "sites": [["Cs", "2e", 0.2031, 0.25, 0.0443], ["Cu", "2e", 0.7257, 0.25, 0.6611], ["Pa", "2e", 0.2736, 0.25, 0.5587], ["Te", "2e", 0.5515, 0.25, 0.8351], ["Te", "2e", 0.5661, 0.25, 0.4069], ["Te", "4f", 0.0132, 0.5058, 0.6924]], "relaxed_in": "r²SCAN+rVV10", "before_relaxation": {"source": "a calculated one from the Alexandria database", "space_group": "P2_1/m", "cell": {"a": 7.525, "b": 6.32, "c": 10.686, "beta": 106.62}, "sites": [["Cs", "2e", 0.2217, 0.25, 0.047], ["Cu", "2e", 0.7202, 0.25, 0.6557], ["Pa", "2e", 0.2722, 0.25, 0.5543], ["Te", "2e", 0.5347, 0.25, 0.8211], ["Te", "2e", 0.5713, 0.25, 0.4096], ["Te", "4f", 0.0083, 0.5046, 0.6876]]}}, "notes_on_the_results": {"notes": ["Through its 4 Te, Cu shares edges with 4 Pa. Through its 8 Te, Pa shares edges with 4 Cu and 4 Pa, and corners with 2 Pa. That count leaves out Cs.", "No lower state came from starting with parallel or opposed spins.", "Its electrons could fill whole bands, but these overlap the next by at least 1.24 eV. DFT can miss strong correlation in the 5f bands of protactinium, so the real states at the Fermi level may be quite different."]}, "run_times": {"relaxation_and_ground_state": ["The learned potential PET-MAD, first guess at the structure, which DFT may not use (14 atoms): 14 s on 4 vCPUs (AMD EPYC).", "r²SCAN+rVV10 single point (14 atoms, 18 k-points, spin-polarised): 26 s on 4 vCPUs (Intel Xeon).", "r²SCAN+rVV10 single point, 11 runs: from 10 s (14 atoms, 72 k-points, light settings) to 3.1 min (28 atoms, 40 k-points, spin-polarised, light settings) on 16 vCPUs (Intel Xeon), summing to 7.6 min.", "r²SCAN+rVV10 relaxation (14 atoms, 80 k-points, 7 steps): 39 s on 16 vCPUs (Intel Xeon).", "r²SCAN+rVV10 single point (14 atoms, 72 k-points, spin-polarised, light settings): 98 s on 16 vCPUs (Intel Xeon).", "r²SCAN+rVV10 single point with band energies (14 atoms, 96 k-points, bands at 176 k-points): 44 s on 16 vCPUs (Intel Xeon).", "r²SCAN+rVV10 single point with density of states (14 atoms, 50 k-points, 400-point k-mesh for the density of states): 25 s on 16 vCPUs (Intel Xeon).", "r²SCAN+rVV10+SOC single point with density of states (14 atoms, 50 k-points, 400-point k-mesh for the density of states): 1.7 min on 16 vCPUs (Intel Xeon).", "Together these used 3.4 vCPU-hours."]}}